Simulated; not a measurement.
{"formula": "C28H22CuF12N8OP2", "space_group": "C2", "property": "electric field gradients and quadrupole couplings", "method": {"name": "r²SCAN+rVV10", "program": "dft", "known_error": "In our tests on 74 crystals, none a known magnet or with a U, 83 quadrupole couplings lay typically 10% from the measured ones, but small ones can be far off, and in four salts with nearly degenerate d orbitals Fe's Mössbauer splittings were mostly 1.6 to 3 times too large."}, "notes": ["The gradients are for atoms at rest. Vzz is the tensor's principal value of largest size. A coupling is the size of eQVzz/h, for the isotope's tabulated quadrupole moment Q (Stone, IAEA, INDC(NDS)-0833, 2021). A site's number counts its element's sites in the structure's order.", "The gradients are those of the magnetic state, whose order, uneven filling of the orbitals or slight distortion can give a site a gradient or an asymmetry that the structure's symmetry forbids. Where it makes a site's atoms differ, the largest is given. An NQR line leaves out the hyperfine field of that order, which would split it.", "Our tests had no ²H, and no ¹⁴N in a molecule. Where water or a CH₃, NH₃ or NH₄ group turns, a measured coupling is an average, and can be far smaller.", "The remaining notes are on the crystal's structure and ground state.", "r²SCAN binds monovalent Cu in oxides too weakly against divalent Cu and the metal, by about 0.1 eV for each Cu atom in our test against measurement. So it makes Cu₂O unstable against CuO and Cu, though the real one is stable.", "Without a U, the gap in r²SCAN+rVV10 of a compound with moments on an open d shell can be several times too narrow.", "r²SCAN+rVV10 can choose the wrong magnetic order, or give one to a crystal that really has none."], "caution": "Some of these results are doubtful; see the notes after them.", "structure": {"cell": {"a": 21.216, "b": 8.016, "c": 8.678, "beta": 93.83}, "sites": [["Cu", "2a", 0, -0.0031, 0], ["C", "4c", 0.0316, 0.1722, 0.2978], ["C", "4c", 0.0721, 0.2574, 0.4023], ["C", "4c", 0.0968, 0.785, 0.4792], ["C", "4c", 0.1034, 0.7127, 0.3361], ["C", "4c", 0.1153, 0.0857, 0.1591], ["C", "4c", 0.1323, 0.0128, 0.0131], ["C", "4c", 0.1367, 0.2488, 0.3866], ["C", "4c", 0.1468, 0.8969, 0.7265], ["C", "4c", 0.1511, 0.8301, 0.5692], ["C", "4c", 0.1639, 0.6894, 0.2876], ["C", "4c", 0.1589, 0.159, 0.2649], ["C", "4c", 0.1936, 0.9862, 0.9703], ["C", "4c", 0.201, 0.9275, 0.8242], ["C", "4c", 0.2151, 0.7418, 0.384], ["P", "4c", 0.1229, 0.4392, 0.8414], ["O", "2a", 0, 0.7253, 0], ["N", "4c", 0.0528, 0.0894, 0.1785], ["N", "4c", 0.083, 0.9792, 0.9131], ["N", "4c", 0.0889, 0.9225, 0.7736], ["N", "4c", 0.2095, 0.8104, 0.5221], ["H", "4c", 0.019, 0.1708, 0.6934], ["H", "4c", 0.0345, 0.6553, 0.9722], ["H", "4c", 0.0511, 0.8037, 0.5242], ["H", "4c", 0.0538, 0.3304, 0.4941], ["H", "4c", 0.0621, 0.6756, 0.2638], ["H", "4c", 0.1712, 0.6328, 0.177], ["H", "4c", 0.1696, 0.314, 0.466], ["H", "4c", 0.2091, 0.1506, 0.2508], ["H", "4c", 0.234, 0.0106, 0.05], ["H", "4c", 0.2471, 0.9046, 0.7826], ["H", "4c", 0.2371, 0.2278, 0.6522], ["F", "4c", 0.0659, 0.3625, 0.9332], ["F", "4c", 0.0724, 0.5132, 0.7121], ["F", "4c", 0.1183, 0.6115, 0.9408], ["F", "4c", 0.1279, 0.2691, 0.7438], ["F", "4c", 0.1733, 0.3675, 0.9732], ["F", "4c", 0.1803, 0.5187, 0.7525]], "relaxed_in": "r²SCAN+rVV10", "starting_structure": "a measured one from the Crystallography Open Database"}, "values": {"sites": {"Cu": {"Vzz_1e21_V_per_m2": 12.3, "asymmetry": 0.45, "Vzz_axis": "towards a neighbouring N", "isotope": "63Cu", "quadrupole_coupling_size_MHz": 65.5, "highest_NQR_line_MHz": 33.8}, "C1": {"Vzz_1e21_V_per_m2": 3.2, "asymmetry": 0.89}, "C2": {"Vzz_1e21_V_per_m2": 3.21, "asymmetry": 0.06}, "C3": {"Vzz_1e21_V_per_m2": 3.17, "asymmetry": 0.11}, "C4": {"Vzz_1e21_V_per_m2": 3.8, "asymmetry": 0.03}, "C5": {"Vzz_1e21_V_per_m2": -2.14, "asymmetry": 0.94}, "C6": {"Vzz_1e21_V_per_m2": 2.45, "asymmetry": 0.95}, "C7": {"Vzz_1e21_V_per_m2": 4.17, "asymmetry": 0.07}, "C8": {"Vzz_1e21_V_per_m2": 2.93, "asymmetry": 0.56}, "C9": {"Vzz_1e21_V_per_m2": 2.3, "asymmetry": 0.54}, "C10": {"Vzz_1e21_V_per_m2": 3.24, "asymmetry": 0.05}, "C11": {"Vzz_1e21_V_per_m2": 3.09, "asymmetry": 0.18}, "C12": {"Vzz_1e21_V_per_m2": 3.74, "asymmetry": 0.2}, "C13": {"Vzz_1e21_V_per_m2": 3.93, "asymmetry": 0.14}, "C14": {"Vzz_1e21_V_per_m2": 3.11, "asymmetry": 0.58}, "P": {"Vzz_1e21_V_per_m2": 0.65, "asymmetry": 0.25}, "O": {"Vzz_1e21_V_per_m2": -15.7, "asymmetry": 0.64, "isotope": "17O", "quadrupole_coupling_size_MHz": 9.69, "highest_NQR_line_MHz": 2.72}, "N1": {"Vzz_1e21_V_per_m2": -5.75, "asymmetry": 0.06, "isotope": "14N", "quadrupole_coupling_size_MHz": 2.84, "highest_NQR_line_MHz": 2.18}, "N2": {"Vzz_1e21_V_per_m2": -6.75, "asymmetry": 0.39, "isotope": "14N", "quadrupole_coupling_size_MHz": 3.34, "highest_NQR_line_MHz": 2.83}, "N3": {"Vzz_1e21_V_per_m2": -11.0, "asymmetry": 0.1, "isotope": "14N", "quadrupole_coupling_size_MHz": 5.43, "highest_NQR_line_MHz": 4.21}, "N4": {"Vzz_1e21_V_per_m2": -9.82, "asymmetry": 0.29, "isotope": "14N", "quadrupole_coupling_size_MHz": 4.85, "highest_NQR_line_MHz": 4.0}, "H1": {"Vzz_1e21_V_per_m2": 2.77, "asymmetry": 0.09, "isotope": "2H", "quadrupole_coupling_size_MHz": 0.192, "highest_NQR_line_MHz": 0.148}, "H2": {"Vzz_1e21_V_per_m2": 4.06, "asymmetry": 0.12, "isotope": "2H", "quadrupole_coupling_size_MHz": 0.281, "highest_NQR_line_MHz": 0.219}, "H3": {"Vzz_1e21_V_per_m2": 2.92, "asymmetry": 0.05, "isotope": "2H", "quadrupole_coupling_size_MHz": 0.202, "highest_NQR_line_MHz": 0.154}, "H4": {"Vzz_1e21_V_per_m2": 2.86, "asymmetry": 0.05, "isotope": "2H", "quadrupole_coupling_size_MHz": 0.197, "highest_NQR_line_MHz": 0.151}, "H5": {"Vzz_1e21_V_per_m2": 2.8, "asymmetry": 0.05, "isotope": "2H", "quadrupole_coupling_size_MHz": 0.194, "highest_NQR_line_MHz": 0.148}, "H6": {"Vzz_1e21_V_per_m2": 2.85, "asymmetry": 0.05, "isotope": "2H", "quadrupole_coupling_size_MHz": 0.197, "highest_NQR_line_MHz": 0.15}, "H7": {"Vzz_1e21_V_per_m2": 2.83, "asymmetry": 0.02, "isotope": "2H", "quadrupole_coupling_size_MHz": 0.195, "highest_NQR_line_MHz": 0.148}, "H8": {"Vzz_1e21_V_per_m2": 2.84, "asymmetry": 0.06, "isotope": "2H", "quadrupole_coupling_size_MHz": 0.196, "highest_NQR_line_MHz": 0.15}, "H9": {"Vzz_1e21_V_per_m2": 2.8, "asymmetry": 0.05, "isotope": "2H", "quadrupole_coupling_size_MHz": 0.194, "highest_NQR_line_MHz": 0.148}, "H10": {"Vzz_1e21_V_per_m2": 2.85, "asymmetry": 0.01, "isotope": "2H", "quadrupole_coupling_size_MHz": 0.197, "highest_NQR_line_MHz": 0.148}, "H11": {"Vzz_1e21_V_per_m2": 2.76, "asymmetry": 0.09, "isotope": "2H", "quadrupole_coupling_size_MHz": 0.191, "highest_NQR_line_MHz": 0.147}, "F1": {"Vzz_1e21_V_per_m2": 19.0, "asymmetry": 0.05}, "F2": {"Vzz_1e21_V_per_m2": 19.1, "asymmetry": 0.04}, "F3": {"Vzz_1e21_V_per_m2": 18.3, "asymmetry": 0.12}, "F4": {"Vzz_1e21_V_per_m2": 18.8, "asymmetry": 0.02}, "F5": {"Vzz_1e21_V_per_m2": 19.0, "asymmetry": 0.04}, "F6": {"Vzz_1e21_V_per_m2": 19.1, "asymmetry": 0.03}}}, "ground_state": {"method": "r²SCAN+rVV10", "program": "dft", "energy_above_hull_meV_per_atom": 230, "magnetic_order": "ferromagnetic", "kind_of_order_is_decided_in_this_method": false}, "notes_on_the_results": {"notes": ["By Löwdin's projections, Cu's d orbitals hold 9.32 electrons, and dxy + dx²−y² − (dxz + dyz)/2 − dz² is +0.44, with z along the axis of Vzz. These counts move charge from anions to cations, so they compare only between sites with like neighbours, and to about 0.03 electron. A positive imbalance makes Vzz more positive, but uneven p orbitals, which aren't counted, often outweigh it.", "Where the asymmetry is near 1, Vzz's sign and axis say little.", "The remaining notes are on the crystal's structure and ground state.", "Its volume ends 7% smaller than in the measured structure from which it began. The calculation leaves out thermal and zero-point expansion.", "The magnetic order is undecided, since the lowest states are too close to rank with confidence. The spins lie 8.0 Å or more apart and hardly couple, so they would be paramagnetic at all but the lowest temperatures."]}, "run_times": {"this_property": ["r²SCAN+rVV10 single point with electric field gradients (74 atoms, 60 k-points, spin-polarised): 3.8 min on 16 vCPUs (Intel Xeon).", "r²SCAN+rVV10 single point (74 atoms, 60 k-points, spin-polarised): 5.2 min on 16 vCPUs (Intel Xeon).", "Together these used 2.4 vCPU-hours."]}}